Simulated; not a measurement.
{"formula": "NiZn2Ga", "space_group": "P6_3/mmc", "property": "electric field gradients and quadrupole couplings", "method": {"name": "r²SCAN", "program": "our DFT code", "known_error": "In our tests on 74 crystals, 83 quadrupole couplings of various elements lay typically 10% from the measured ones, and within 25% four times in five, though small ones can be far off."}, "notes": ["The gradients are for atoms at rest. Vzz is the tensor's principal value of largest size. A coupling is the size of eQVzz/h, for the isotope's tabulated quadrupole moment Q (Stone, IAEA, INDC(NDS)-0833, 2021).", "The gradient at Ni is less sure than the known error says. In our repeats of gradients over 0.3 × 10²¹ V/m² that passed our other checks, our DFT code's and VASP's sizes differed by over a quarter at 17 of 48 sites of Ni and 12 of 44 of Ir, against 4% of all others."], "caution": "Some of these results are doubtful; see the notes after them.", "values": {"sites": {"Ni": {"Vzz_1e21_V_per_m2": -2.21, "asymmetry": 0.0, "isotope": "61Ni", "quadrupole_coupling_size_MHz": 8.65, "highest_NQR_line_MHz": 4.33}, "Zn": {"Vzz_1e21_V_per_m2": -2.51, "asymmetry": 0.0, "isotope": "67Zn", "quadrupole_coupling_size_MHz": 7.4, "highest_NQR_line_MHz": 2.22}, "Ga": {"Vzz_1e21_V_per_m2": 14.3, "asymmetry": 0.0, "Vzz_axis": "along c", "isotope": "69Ga", "quadrupole_coupling_size_MHz": 59.2, "highest_NQR_line_MHz": 29.6}}}, "structure": {"cell": {"a": 4.064, "c": 7.661}, "sites": [["Ni", "2c", "1/3", "2/3", 0.25], ["Zn", "4f", "1/3", "2/3", 0.5759], ["Ga", "2b", 0, 0, 0.25]], "relaxed_in": "r²SCAN", "starting_structure": "a calculated one from the Alexandria database"}, "ground_state": {"method": "r²SCAN", "program": "our DFT code", "energy_above_hull_meV_per_atom": 37, "magnetic_order": "none"}, "notes_on_the_results": {"notes": ["By Löwdin's projections, Ga's p orbital along the axis of Vzz holds 0.84 electrons, and the two across it 1.09 each on average. These counts move charge from anions to cations, so they compare only between sites with like neighbours, and to about 0.03 electron. In our tests such counts followed large changes of a gradient, but not always those of about 10%.", "At Ni and Zn, a coarser mesh of k-points may change the gradient by up to a quarter, or by 0.04 × 10²¹ V/m² where it is small."]}, "run_times": {"this_property": ["Our DFT code, r²SCAN single point with electric field gradients (8 atoms, 4,400 k-points): 12 s on 16 vCPUs (AMD EPYC).", "Our DFT code, r²SCAN single point with electric field gradients (8 atoms, 2,304 k-points): 35 s on 4 vCPUs (AMD EPYC).", "Our DFT code, r²SCAN single point (8 atoms, 1,008 k-points): 22 s on 4 vCPUs (AMD EPYC).", "Together these used 7.0 vCPU-minutes."]}}